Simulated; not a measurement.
{"formula": "CeO2", "space_group": "Fm-3m", "property": "a dopant's or impurity's charge states, levels and formation energy", "of": {"defect": "interstitial Li"}, "series": ["Guests between the atoms in CeO2 (Fm-3m)", "Li between the atoms in different crystals"], "results": {"r²SCAN": {"method": {"name": "r²SCAN supercell at one k-point, searched from several starting structures in PBEsol, corrected for its size, and set against HSE06's band edges, with the energies of the states that are stable or nearly so from a larger supercell of 117 atoms", "program": "VASP 6.6.1 for the supercells and the alignment of the band edges, and our DFT code for the host's permittivities, gap in HSE06 and competing phases, with our own scripts for the search, the relaxations and the size correction", "known_error": "As it's run here, against 10 measured levels of interstitials (all in Si or Ge), this method was 0.08 eV off on average, or 7% of the gap (18% at worst), where guessing mid-gap is 27% off. Any that it didn't find in the gap (2) count as at its edge. That passed our mark. The tests of the method as it's run here weren't blind: the calculation, and our rules for which values count, were refined after results on those cases had been seen, though nothing was fitted to them. Formation energies were checked only for 8 interstitial 3d metals in Si, and were 0.43 eV (16%) from measured ones on average, and mostly too low.", "formation_energies": "They are VASP's, all raised by 0.01 eV, which is our DFT code's difference from it on single points at a charge of +1, each with its own elements. That is because VASP's PAW files here are lighter."}, "values": {"host_band_gap_in_HSE06_eV": 3.63, "stable_charges": [1], "further_charges_may_be_stable": true, "transition_levels": [], "formation_energy_with_fermi_level_at_valence_band_top_eV": {"+1": -1.81}, "formation_energy_with_fermi_level_in_mid_gap_eV": 0.0, "growth_for_these_energies": {"favours_the_defect": "most", "chemical_potentials_from_elements_at_0_K_eV": {"Li": -1.33}, "in_equilibrium_with": ["solid Li₂O from the Materials Project", "solid Ce₁₁O₂₀ from the Materials Project"]}}, "bader_charges": {"method": "Bader's partition of r²SCAN's density in our DFT code, on VASP's structures and spins, in units of e. They are usually much smaller than formal charges.", "by_the_cell's_charge": {"+1": {"guest": 0.89, "nearest_neighbours": [{"element": "Ce", "count": 1, "mean_charge": 2.39, "in_the_perfect_crystal": 2.41}, {"element": "O", "count": 8, "mean_charge": -1.23, "in_the_perfect_crystal": -1.2}]}}}, "second_code": {"method": "Our DFT code repeated the stable states in r²SCAN as single points on VASP's structures and spins, with its own PAW files and its own energies of the elements. It then searched each for a lower electronic state, with the spin free and the atoms held. The structures, the band edges, any change in a larger supercell and any hydrogen-like estimate are taken from the first calculation, so those aren't checked. For a localised carrier only the closed shell at its structure was repeated, since its energy is taken from that.", "formation_energy_from_the_elements_in_mid_gap": {"VASP_eV": -1.34, "dft_eV": -1.33, "difference_as_percent": 1.1}, "search_by_charge": {"+1": "It found no state more than 0.05 eV lower."}}}, "HSE06": {"method": {"name": "HSE06 supercell at one k-point, with the atoms relaxed from where r²SCAN left them after a search in PBEsol, and corrected for its size, with r²SCAN's changes of energy in a larger supercell of 117 atoms", "program": "Our DFT code, after the semilocal runs in VASP 6.6.1, with our own scripts for the search, the relaxations and the size correction", "known_error": "As it's run here, against 9 measured levels of interstitials (all in Si or Ge), this method was 0.13 eV off on average, or 12% of the gap (28% at worst), where guessing mid-gap is 26% off. Any that it didn't find in the gap (2) count as at its edge. That missed our pass mark, since it lacked over a fifth of the levels. It gave no value for 1 more. The tests of the method as it's run here weren't blind: the calculation, and our rules for which values count, were refined after results on those cases had been seen, though nothing was fitted to them."}, "values": {"host_band_gap_eV": 3.63, "stable_charges": null, "transition_levels": [{"charges": "+1/0", "above_valence_band_eV": null, "below_conduction_band_eV": null}]}}, "DD-RSH-CAM": {"method": {"name": "DD-RSH-CAM supercell at one k-point, with the atoms relaxed from where r²SCAN left them after a search in PBEsol, and corrected for its size, with r²SCAN's changes of energy in a larger supercell of 117 atoms", "program": "Our DFT code, after the semilocal runs in VASP 6.6.1, with our own scripts for the search, the relaxations and the size correction", "known_error": "As it's run here, against 9 measured levels of interstitials (all in Si or Ge), this method was 0.23 eV off on average, or 20% of the gap (54% at worst), and mostly too high, where guessing mid-gap is 26% off. Any that it didn't find in the gap (2) count as at its edge. That missed our pass mark, since it lacked over a fifth of the levels. It gave no value for 1 more. The tests of the method as it's run here weren't blind: the calculation, and our rules for which values count, were refined after results on those cases had been seen, though nothing was fitted to them."}, "values": {"host_band_gap_eV": 5.13, "stable_charges": null, "transition_levels": [{"charges": "+1/0", "above_valence_band_eV": null, "below_conduction_band_eV": null}]}}}, "formation_energy_from_the_elements_in_mid_gap": {"about": "The guest comes from its element at 0 K, and any atom that it replaces returns to its own, so no compound limits their chemical potentials. The Fermi level is in the middle of HSE06's gap, and each method has its own lowest charge there. The elements have r²SCAN's structures and magnetic orders in each method, but for weak moments and moves worth under 0.05 eV, and any change that r²SCAN found in a larger supercell is added in each. Unless it's noted otherwise, the r²SCAN and rev-vdW-DF2 values are VASP's, shifted by our DFT code's difference from it on single points in r²SCAN. The HSE06 value comes from the same code and supercells as its levels, with no dispersion forces. The rev-vdW-DF2 value comes from single points in VASP on r²SCAN's structures and spins, at each charge within 0.5 eV of the lowest in r²SCAN. HSE06's and rev-vdW-DF2's formation energies haven't been checked against measurements.", "r²SCAN": {"program": "VASP, shifted towards our DFT code", "charge": 1, "energy_eV": -1.33}, "HSE06": {"program": "our DFT code", "charge": 1, "energy_eV": -1.4, "by_charge_with_fermi_level_at_valence_band_top_eV": {"+1": -3.21}}, "rev-vdW-DF2": {"program": "VASP, shifted towards our DFT code", "charge": 1, "energy_eV": -1.24}, "agreement": {"on_the_sign": "they agree", "spread_eV": 0.16, "spread_as_percent_of_the_mean_size": 12}}, "explaining_quantities": {"about": "These are for the first supercell, and the charges that came out stable, except those whose energy is only an estimate. Each functional relaxes from the last one's structure, and stops once it's predicted to gain under 8 meV more (16 in r²SCAN, after its first step), so distances may be a few hundredths of an Å off its own minimum, or still the last one's. One k-point can split bonds that should be equal, by as much as 6% for a soft centre in a narrow gap, and so a splitting of that size doesn't show a real distortion. A guest's move off its site may be false too. Orbitals are Kohn–Sham ones at the supercell's one k-point, which misses the band edges, and count from that functional's own valence-band top with no correction for the cell's charge, so they aren't transition levels. The nearest atoms needn't all be bonded.", "host_band_edges_on_r²SCAN's_structure_with_the_mean_potentials_aligned": {"r²SCAN": {"valence_band_top_eV": 0.0, "conduction_band_bottom_eV": 2.16}, "HSE06": {"valence_band_top_eV": -0.56, "conduction_band_bottom_eV": 3.07}}, "host_static_permittivity_in_r²SCAN_principal_values": [28.2, 28.2, 28.2], "r²SCAN": {"moments_and_shares": "within VASP's atomic spheres", "by_charge": {"+1": {"no_atom_moved_in_this_functional": true, "nearest_atoms_Å": {"O": [2.29, 2.29, 2.3, 2.31, 2.31, 2.31, 2.32, 2.32], "Ce": [2.79, 2.8, 2.8, 2.8]}, "largest_move_of_a_host_atom_Å": 0.08, "the_cell's_moment_μB": 0, "highest_filled_orbital": {"eV": -0.17, "percent_on_the_guest": 0}, "lowest_empty_orbital": {"percent_on_the_guest": 0}}, "0": {"is_settled": false, "nearest_atoms_Å": {"O": [2.3, 2.3, 2.31, 2.31, 2.31, 2.32, 2.32, 2.32], "Ce": [2.8, 2.8, 2.8, 2.8]}, "largest_move_of_a_host_atom_Å": 0.09, "percent_of_the_trapped_carrier_on_the_guest": 0}}}, "HSE06": {"moments_and_shares": "Hirshfeld's and Voronoi's, in our DFT code", "by_charge": {"+1": {"is_settled": false, "no_atom_moved_in_this_functional": true, "nearest_atoms_Å": {"O": [2.29, 2.29, 2.3, 2.31, 2.31, 2.31, 2.32, 2.32], "Ce": [2.79, 2.8, 2.8, 2.8]}, "largest_move_of_a_host_atom_Å": 0.08, "the_cell's_moment_μB": 0, "highest_filled_orbital": {"eV": -0.18, "percent_on_the_guest": 0}, "lowest_empty_orbital": {"eV": 3.69, "percent_on_the_guest": 0}}, "0": {"is_settled": false, "nearest_atoms_Å": {"O": [2.31, 2.31, 2.32, 2.32, 2.32, 2.32, 2.33, 2.33], "Ce": [2.8, 2.8, 2.8, 2.8]}, "largest_move_of_a_host_atom_Å": 0.09, "the_cell's_moment_μB": 1, "moment_on_the_guest_μB": 0.0, "highest_filled_orbital": {"eV": 2.97, "percent_on_the_guest": 0}, "lowest_empty_orbital": {"eV": 3.7, "percent_on_the_guest": 0}}}}, "DD-RSH-CAM": {"moments_and_shares": "Hirshfeld's and Voronoi's, in our DFT code", "by_charge": {"+1": {"is_settled": false, "nearest_atoms_Å": {"O": [2.29, 2.29, 2.3, 2.31, 2.31, 2.31, 2.32, 2.32], "Ce": [2.8, 2.8, 2.81, 2.81]}, "largest_move_of_a_host_atom_Å": 0.09, "the_cell's_moment_μB": 0, "highest_filled_orbital": {"eV": -0.14, "percent_on_the_guest": 1}, "lowest_empty_orbital": {"eV": 5.17, "percent_on_the_guest": 0}}, "0": {"is_settled": false, "nearest_atoms_Å": {"O": [2.31, 2.32, 2.32, 2.33, 2.33, 2.33, 2.33, 2.33], "Ce": [2.79, 2.8, 2.8, 2.8]}, "largest_move_of_a_host_atom_Å": 0.11, "the_cell's_moment_μB": 1, "moment_on_the_guest_μB": 0.0, "highest_filled_orbital": {"eV": 2.06, "percent_on_the_guest": 0}, "lowest_empty_orbital": {"eV": 5.17, "percent_on_the_guest": 0}}}}}, "structure": {"host": {"relaxed_in": "r²SCAN", "relaxed_by": "our DFT code", "cell": {"a": 5.438}, "sites": [["Ce", "4a", 0, 0, 0], ["O", "8c", 0.25, 0.25, 0.25]], "starting_structure": "a measured one from the Crystallography Open Database"}, "defect_in_r²SCAN": {"supercell_vectors_Å": [[-2.719, 5.438, 8.156], [8.156, 5.438, 2.719], [-8.156, 5.438, -2.719]], "the_16_nearest_atoms_from_the_guest_by_charge_Å": {"+1": [["O", 1.32, 1.31, 1.33], ["O", -1.33, 1.31, -1.33], ["O", 1.34, 1.32, -1.33], ["O", 1.33, -1.34, -1.33], ["O", -1.35, 1.32, 1.34], ["O", -1.33, -1.34, 1.33], ["O", -1.34, -1.35, -1.34], ["O", 1.33, -1.35, 1.34], ["Ce", 0.0, 2.79, 0.0], ["Ce", 0.0, -0.01, -2.8], ["Ce", 2.8, -0.01, 0.01], ["Ce", -2.8, -0.01, 0.0], ["Ce", -0.01, -0.01, 2.8], ["Ce", 0.0, -2.81, 0.0], ["O", -1.36, 4.07, -1.36], ["O", 1.36, 4.07, 1.37]], "0, not settled": [["O", 1.33, -1.34, -1.32], ["O", -1.33, -1.35, 1.31], ["O", 1.35, 1.29, 1.36], ["O", -1.36, 1.29, -1.36], ["O", 1.32, -1.35, 1.34], ["O", -1.32, -1.35, -1.34], ["O", -1.37, 1.3, 1.36], ["O", 1.36, 1.3, -1.36], ["Ce", 2.8, 0.0, 0.0], ["Ce", -0.01, 0.0, 2.8], ["Ce", -2.8, 0.0, -0.01], ["Ce", 0.01, 0.0, -2.8], ["Ce", 0.0, 2.8, 0.0], ["Ce", 0.0, -2.81, 0.0], ["O", 4.07, -1.37, 1.37], ["O", -1.37, -1.38, 4.06]]}}}, "notes": {"on all the methods": ["Charges from +1 to −1 were calculated, in a supercell of 60 atoms whose images lie 10.2 Å apart. There, at one mean-value k-point, away from Γ, VASP relaxed eight defect structures with PBEsol, and then, with r²SCAN, the best at each charge that the defect held. A relaxation stops, often at its first step in the second functional, once it is predicted to gain under 4 meV more in the first or 8 meV in the second (16 after its first step), and that gain is counted. One that runs out of steps may have up to 50 meV left. The size correction (after Kumagai and Oba) uses a static permittivity of 28. Of the structures in PBEsol, 4 began from random places, at a charge of +1. Where PBEsol left other forms near the best there, the lowest few were relaxed in r²SCAN too. That stage found no clearly lower state that is counted.", "Much of the conduction-band bottom lies on Ce, whose 4f levels r²SCAN misplaces, so the defect's levels are less sure than usual.", "Only its likeliest places and some random ones were calculated, so a lower one may have been missed.", "A guest that takes a host atom's site, and leaves that atom between the others, can count as this defect too, but the search often misses such forms. The values aren't compared with those of the two as separate defects, which may cost less.", "Only the nearest neighbours are listed, so longer bonds may be left out.", "Every value leaves out spin–orbit coupling, which in r²SCAN narrows the host's gap by 0.07 eV (3%).", "The host was relaxed with its symmetry kept. On a coarser k-mesh that both codes took, VASP's gap with the supercell's PAW files differs from our DFT code's in HSE06 by −0.149 eV (−4.1%), and in DD-RSH-CAM by −0.248 eV (−4.8%). The conduction-band bottom is set by our DFT code's gap, so depths below it from VASP's cells would change by as much against VASP's own.", "DD-RSH-CAM's share of exact exchange comes from the electronic permittivity in r²SCAN, and wasn't made self-consistent. Fitted to the screening in the random-phase approximation on r²SCAN's bands, its inverse range is 1.46 Å⁻¹.", "The search can still miss a lower structure. In 91 settled defects of a random sample, twelve further random starting structures at each charge that they held lowered the least energy at some Fermi level by over 0.1 eV in 11, in r²SCAN's first supercell. The median of those falls was 0.4 eV (17% of the gap), and the largest 1.9 eV. Counting unstable charges too, 27 of 424 states fell by over 0.1 eV. This record's values include no such further random structures.", "To scale any error here, 0.1 eV is 2.8% of this crystal's gap in HSE06. The tests and other runs of ours that the methods' notes cite mostly used earlier builds of the programs."], "on r²SCAN": ["Aligned by the mean electrostatic potential, HSE06's valence-band top lies 0.56 eV below r²SCAN's, and its conduction-band bottom 0.91 eV above r²SCAN's, whose gap is 2.16 eV with the supercell's settings. Unless it is said below, a deep level stays put while those edges move, so its depth changes by that edge's shift.", "With r²SCAN, VASP also relaxed the states that are stable or nearly so in a larger supercell, of 117 atoms whose images lie 12.8 Å apart, and corrected them likewise. That changed their energies by +0.02 eV at +1 and 0.00 eV at 0 with the electron trapped. The results include those changes, while the structures and the relaxation that follows a capture are the first cell's. Any other charge takes the change of the nearest one that was repeated without a trapped carrier. Counting from the valence-band top, the first cell alone gave (+1/0) at 3.35 eV. Not all of that is settled.", "It isn't known whether the defect can turn negative.", "At a charge of +1, it has 8 O at 2.29 to 2.32 Å and 1 Ce at 2.79 Å. At a charge of 0 the defect has the localised electron. 84% of its orbital is on one Ce. The Ce's 8 bonds to O, of 2.31 to 2.39 Å, lengthen by 0.05 Å.", "From its element at 0 K, whatever else that would form, it costs 1.33 eV less.", "The following capture's numbers are only for information, and aren't settled, since the energy of one of its two charges isn't. At a charge of 0 the defect can capture a hole from the valence-band top, which frees 3.32 eV. The atoms then move, by 0.7 amu^½ Å in mass-weighted distance, and give 0.41 eV to phonons, so the emission peaks at 2.91 eV. Of that relaxation, 0.20 eV is the correction for the cell's size, mostly for the ions' polarisation beyond it. The motion and its forces are only those within the cell. By the forces that set off that motion, the phonons' mean energy is 65 meV, and so the Huang–Rhys factor is 6.4. That makes the band 0.38 eV wide at half its height in the cold, and 0.42 eV at 300 K. The two states' parabolas cross 5.1 eV up, which is the classical barrier to capture without light. Any error in HSE06's gap passes into these energies.", "An electron traps itself beside it by 0.30 eV, and in the perfect crystal by 0.25 eV, so the defect hardly binds it, and the energy and levels at a charge of 0 aren't counted.", "These numbers aren't settled, and are only for information. With the Fermi level at the valence-band top, the formation energy came out at 1.51 eV at a charge of 0. A localised carrier's energy is from an orbital of the distorted cell without it, and moves with its band edge from r²SCAN to HSE06. Counted from the valence-band top, the runs put the level (+1/0) at 3.32 eV.", "O₂ is taken as no richer than at 1000 K and 1 bar, and all else is at 0 K. With the Fermi level less than 1.81 eV above the valence-band top its energy is below zero, so it would form until it had pushed the Fermi level back.", "HSE06 often makes so wide a gap too narrow, by a few tenths of an eV or, in the widest, by over 2 eV, so levels may lie further from one edge or both than is given, and one just inside the true gap may be missed. The edges' error also passes into the formation energies of charged states, and of those with a shallow or localised carrier.", "The chemical potentials rest on energies at 0 K in r²SCAN, by our DFT code, of the elements, the host and any competing phases, each relaxed within its symmetry and searched for lower magnetic states in small cells. Those phases were picked from lists of known and predicted crystals by earlier calculations and learned potentials' estimates, so one may have been missed. Unmeasured cells that seem to be only the host with a little of the guest weren't counted."], "on HSE06": ["Our DFT code then relaxed the perfect cell and two of the defect's structures in HSE06, on the same lattice. The perfect cell's atoms hardly moved. The valence-band top is the perfect cell's highest level, moved by HSE06's step from its k-point to the true top, and the gap of 3.6 eV is HSE06's by our DFT code.", "The study in r²SCAN has these doubts. An electron traps itself beside it by 0.30 eV, and in the perfect crystal by 0.25 eV, so the defect hardly binds it, and the energy and levels at a charge of 0 aren't counted. The hybrid started only from its structures, so a level beside a charge of 0 isn't settled here either.", "At each structure's end our DFT code searched for a lower electronic state, with the net spin free. The atoms were held in that search, so it can miss a state that is lower only once they have moved. For the states that count it found none more than 0.03 eV lower.", "With r²SCAN, VASP also relaxed the states that are stable or nearly so in a larger supercell, of 117 atoms whose images lie 12.8 Å apart, and corrected them likewise. That changed their energies by +0.02 eV at +1 and 0.00 eV at 0. HSE06 wasn't run in that cell, and its energies at those charges are given the same changes. Any other charge takes the change of the nearest one that was repeated without a trapped carrier. Where its own electron is spread and not trapped, that state takes the change of the one without it.", "As the Fermi level rises through the gap, the defect's charge seems to go from +1 to 0. (+1/0) isn't settled, and came out 3.14 eV above the valence-band top and 0.49 eV below the conduction-band bottom. No negative state was found to be stable in the gap (but no starting structure put a second electron into the first one's distortion).", "Counting from the valence-band top, the study from r²SCAN's energies, in the same gap, has (+1/0) at 3.32 eV. That study's energy at a charge of 0 isn't plain r²SCAN's, whose self-interaction tends to spread a carrier. The trapped electron's energy is taken from its orbital, as calculated in the same structure without that carrier. Not all of that study's levels are settled.", "At a charge of +1, it has 8 O at 2.29 to 2.32 Å and 1 Ce at 2.79 Å. At a charge of 0, with one unpaired electron and 87% of the atoms' spin on one Ce, it has 8 O at 2.32 Å and 6 Ce at 2.80 Å.", "The defect's own relaxation in HSE06 gained 0.00 eV at +1 and 0.06 eV at 0. With self-interaction taken out, the study in r²SCAN traps an electron 0.30 eV from the conduction-band bottom, at a charge of 0. Methods can differ by half an eV or more on such a carrier, even on one structure.", "The following capture's numbers are only for information, and aren't settled, since its level isn't. At a charge of 0 the defect can capture a hole from the valence-band top, which frees 3.14 eV. The atoms then move, by 1.1 amu^½ Å in mass-weighted distance, and give 0.68 eV to phonons, so the emission peaks at 2.45 eV. Of that relaxation, 0.22 eV is the correction for the cell's size, mostly for the ions' polarisation beyond it. The motion and its forces are only those within the cell. By the forces that set off that motion, the phonons' mean energy is 66 meV, and so the Huang–Rhys factor is 10. That makes the band 0.50 eV wide at half its height in the cold, and 0.54 eV at 300 K. The two states' parabolas cross 2.2 eV up, which is the classical barrier to capture without light. Any error in HSE06's gap passes into these energies.", "HSE06 often makes so wide a gap too narrow, by a few tenths of an eV or, in the widest, by over 2 eV, so levels may lie further from one edge or both than is given, and one just inside the true gap may be missed."], "on DD-RSH-CAM": ["Our DFT code then relaxed the perfect cell and two of the defect's structures in DD-RSH-CAM, on the same lattice. The perfect cell's atoms hardly moved. The valence-band top is the perfect cell's highest level, moved by DD-RSH-CAM's step from its k-point to the true top, and the gap of 5.1 eV is DD-RSH-CAM's by our DFT code. DD-RSH-CAM's share of exact exchange falls from 100% at short range to 15% at long range, which is the inverse of the crystal's electronic permittivity, and is half way between at 0.3 Å. Where a band edge is made of f levels, DD-RSH-CAM's gap can be far too wide. In our tests of CeO₂ and ThO₂, whose f shells are empty, it is 5.0 and 7.3 eV, where HSE06 gives 3.6 and 6.1.", "The study in r²SCAN has these doubts. An electron traps itself beside it by 0.30 eV, and in the perfect crystal by 0.25 eV, so the defect hardly binds it, and the energy and levels at a charge of 0 aren't counted. The hybrid started only from its structures, so a level beside a charge of 0 isn't settled here either.", "At each structure's end our DFT code searched for a lower electronic state, with the net spin free. The atoms were held in that search, so it can miss a state that is lower only once they have moved. For the states that count it found none more than 0.03 eV lower.", "With r²SCAN, VASP also relaxed the states that are stable or nearly so in a larger supercell, of 117 atoms whose images lie 12.8 Å apart, and corrected them likewise. That changed their energies by +0.02 eV at +1 and 0.00 eV at 0. DD-RSH-CAM wasn't run in that cell, and its energies at those charges are given the same changes. Any other charge takes the change of the nearest one that was repeated without a trapped carrier. Where its own electron is spread and not trapped, that state takes the change of the one without it.", "As the Fermi level rises through the gap, the defect's charge seems to go from +1 to 0. (+1/0) isn't settled, and came out 3.60 eV above the valence-band top and 1.53 eV below the conduction-band bottom. No negative state was found to be stable in the gap (but no starting structure put a second electron into the first one's distortion).", "Counting from the valence-band top, the study from r²SCAN's energies, in HSE06's gap of 3.6 eV, has (+1/0) at 3.32 eV. That puts (+1/0) 0.30 eV below HSE06's conduction-band bottom. That study's energy at a charge of 0 isn't plain r²SCAN's, whose self-interaction tends to spread a carrier. The trapped electron's energy is taken from its orbital, as calculated in the same structure without that carrier. Not all of that study's levels are settled.", "At a charge of +1, it has 8 O at 2.29 to 2.32 Å. At a charge of 0, with one unpaired electron and 98% of the atoms' spin on one Ce, it has 8 O at 2.32 Å and 6 Ce at 2.80 Å.", "The defect's own relaxation in DD-RSH-CAM gained 0.00 eV at +1 and 0.14 eV at 0. With self-interaction taken out, the study in r²SCAN traps an electron 0.30 eV from the conduction-band bottom, at a charge of 0. Methods can differ by half an eV or more on such a carrier, even on one structure.", "The following capture's numbers are only for information, and aren't settled, since its level isn't. At a charge of 0 the defect can capture a hole from the valence-band top, which frees 3.60 eV. The atoms then move, by 1.3 amu^½ Å in mass-weighted distance, and give 0.97 eV to phonons, so the emission peaks at 2.63 eV. Of that relaxation, 0.26 eV is the correction for the cell's size, mostly for the ions' polarisation beyond it. The motion and its forces are only those within the cell. By the forces that set off that motion, the phonons' mean energy is 66 meV, and so the Huang–Rhys factor is 15. That makes the band 0.60 eV wide at half its height in the cold, and 0.64 eV at 300 K. The two states' parabolas cross 1.8 eV up, which is the classical barrier to capture without light. Any error in DD-RSH-CAM's gap passes into these energies."]}, "run_times": ["HSE06 single point, with a search for lower states, in our DFT code, 2 runs (60 to 61 atoms): 230 to 368 s each on 8 vCPUs (AMD EPYC, Intel Xeon).", "HSE06 relaxation, with a search for lower states, in our DFT code, 3 runs (60 to 61 atoms): 157 to 3,571 s each on 8 vCPUs (AMD EPYC, Intel Xeon).", "HSE06 band edges of the host in our DFT code (3 atoms): 9 s on 16 vCPUs (AMD EPYC).", "DD-RSH-CAM single point, with a search for lower states, in our DFT code, 2 runs (60 to 61 atoms): 478 to 804 s each on 8 vCPUs (AMD EPYC, Intel Xeon).", "DD-RSH-CAM relaxation, with a search for lower states, in our DFT code, 3 runs (60 to 61 atoms): 226 to 5,247 s each on 8 vCPUs (AMD EPYC, Intel Xeon).", "DD-RSH-CAM band edges of the host in our DFT code (3 atoms): 10 s on 16 vCPUs (AMD EPYC).", "HSE06 single point of a reference in our DFT code (1 atoms): 10 s on 8 vCPUs (AMD EPYC).", "r²SCAN single point, with a search for lower states, in our DFT code, 3 runs (60 to 61 atoms): 41 to 65 s each on 8 vCPUs (AMD EPYC, Intel Xeon).", "r²SCAN single point of a reference in our DFT code (1 atoms): 3 s on 8 vCPUs (AMD EPYC)."]}